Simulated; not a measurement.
{"formula": "Tl2(HF2)F", "space_group": "Immm", "property": "electric field gradients and quadrupole couplings", "method": {"name": "r²SCAN+rVV10", "program": "dft", "known_error": "In our tests on 74 crystals, 83 quadrupole couplings of various elements lay typically 10% from the measured ones, and within 25% four times in five, though small ones can be far off."}, "notes": ["The gradients are for atoms at rest. Vzz is the tensor's principal value of largest size. A coupling is the size of eQVzz/h, for the isotope's tabulated quadrupole moment Q (Stone, IAEA, INDC(NDS)-0833, 2021). A site's number counts its element's sites in the structure's order.", "Spin–orbit coupling is left out, which can move the gradients at and beside Tl. In our tests it moved some heavy elements' by next to nothing, and Bi's in Bi₂Se₃ by over half.", "We haven't compared a gradient at Tl1 and Tl2 with measurement, so the known error doesn't cover it.", "Our tests had no ²H.", "The remaining notes are on the crystal's structure and ground state.", "Without spin–orbit coupling, the gap in r²SCAN+rVV10 of a halide of Tl or Pb is typically about 10% too narrow.", "With spin–orbit coupling a gap in r²SCAN+rVV10 is usually too narrow, so it needn't be nearer the real one than the gap without."], "caution": "Some of these results are doubtful; see the notes after them.", "values": {"sites": {"Tl1": {"Vzz_1e21_V_per_m2": 14.5, "asymmetry": 0.72}, "Tl2": {"Vzz_1e21_V_per_m2": 8.11, "asymmetry": 0.97}, "H": {"Vzz_1e21_V_per_m2": 0.78, "asymmetry": 0.01, "Vzz_axis": "along b (towards a neighbouring F)", "isotope": "2H", "quadrupole_coupling_size_MHz": 0.054, "highest_NQR_line_MHz": 0.041}, "F1": {"Vzz_1e21_V_per_m2": -0.41, "asymmetry": 0.73}, "F2": {"Vzz_1e21_V_per_m2": 10.4, "asymmetry": 0.04}}}, "structure": {"cell": {"a": 4.251, "b": 7.337, "c": 13.845}, "sites": [["Tl", "4g", 0, 0.2345, 0], ["Tl", "4i", 0, 0, 0.2792], ["H", "4j", 0.5, 0, 0.1327], ["F", "4j", 0.5, 0, 0.3868], ["F", "8l", 0, 0.3447, 0.3662]], "relaxed_in": "r²SCAN+rVV10", "starting_structure": "a calculated one from the Alexandria database"}, "ground_state": {"method": "r²SCAN+rVV10", "program": "dft", "energy_above_hull_meV_per_atom": 30, "magnetic_order": "none"}, "notes_on_the_results": {"notes": ["Where the asymmetry is near 1, Vzz's sign and axis say little.", "The remaining notes are on the crystal's structure and ground state.", "The crystal's relaxation began in space group C2/m with 12 atoms in the primitive cell, and ended within 0.03 Å of the higher symmetry of space group Immm."]}, "run_times": {"this_property": ["r²SCAN+rVV10 single point with electric field gradients (12 atoms, 192 k-points): 13 s on 16 vCPUs (Intel Xeon)."]}}